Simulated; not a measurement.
{"formula": "EuRhAl4Si2", "space_group": "P4/mmm", "property": "electric field gradients and quadrupole couplings", "method": {"name": "r²SCAN", "program": "dft", "known_error": "In our tests on 74 crystals, none a known magnet or with a U, 83 quadrupole couplings lay typically 10% from the measured ones, but small ones can be far off, and in four salts with nearly degenerate d orbitals Fe's Mössbauer splittings were mostly 1.6 to 3 times too large."}, "notes": ["The gradients are for atoms at rest. Vzz is the tensor's principal value of largest size. A coupling is the size of eQVzz/h, for the isotope's tabulated quadrupole moment Q (Stone, IAEA, INDC(NDS)-0833, 2021).", "Spin–orbit coupling is left out, which can move the gradients at and beside Eu. In our tests it moved some heavy elements' by next to nothing, and Bi's in Bi₂Se₃ by over half.", "We haven't compared a gradient at Eu with measurement, so the known error doesn't cover it.", "The gradients are those of the magnetic state, whose order, uneven filling of the orbitals or slight distortion can give a site a gradient or an asymmetry that the structure's symmetry forbids. Where it makes a site's atoms differ, the largest is given. An NQR line leaves out the hyperfine field of that order, which would split it.", "The remaining notes are on the crystal's structure and ground state.", "r²SCAN puts Eu's filled 4f levels too high, which narrows the gap of a compound of divalent Eu or closes it, and its volume can be 5% too small.", "r²SCAN can choose the wrong magnetic order in a metal."], "caution": "Some of these results are doubtful; see the notes after them.", "structure": {"cell": {"a": 4.172, "c": 8.226}, "sites": [["Eu", "1a", 0, 0, 0], ["Rh", "1b", 0, 0, 0.5], ["Al", "4i", 0, 0.5, 0.3321], ["Si", "2h", 0.5, 0.5, 0.1425]], "relaxed_in": "r²SCAN", "starting_structure": "a measured one from the Crystallography Open Database"}, "values": {"sites": {"Eu": {"Vzz_1e21_V_per_m2": 5.38, "asymmetry": 0.0, "isotope": "151Eu", "quadrupole_coupling_size_MHz": 117, "highest_NQR_line_MHz": 35.2}, "Rh": {"Vzz_1e21_V_per_m2": -1.91, "asymmetry": 0.0}, "Al": {"Vzz_1e21_V_per_m2": 2.55, "asymmetry": 0.78, "Vzz_axis": "at right angles to c", "isotope": "27Al", "quadrupole_coupling_size_MHz": 9.03, "highest_NQR_line_MHz": 2.48}, "Si": {"Vzz_1e21_V_per_m2": 1.02, "asymmetry": 0.0}}}, "ground_state": {"method": "r²SCAN", "program": "dft", "energy_above_hull_meV_per_atom": 0, "magnetic_order": "antiferromagnetic", "kind_of_order_is_decided_in_this_method": false}, "notes_on_the_results": {"notes": ["By Löwdin's projections, Al's p orbital along the axis of Vzz holds 0.57 electrons, and the two across it 0.73 each on average. These counts move charge from anions to cations, so they compare only between sites with like neighbours, and to about 0.03 electron. In our tests an imbalance of under 0.2 electron followed the gradient poorly.", "At Eu, Rh and Si, a coarser mesh of k-points may change the gradient by up to a quarter, or by 0.04 × 10²¹ V/m² where it is small.", "The remaining notes are on the crystal's structure and ground state.", "The magnetic order is undecided, since the lowest states are too close to rank with confidence."]}, "run_times": {"this_property": ["r²SCAN single point with electric field gradients, 2 runs (16 atoms, spin-polarised): 19 s (294 k-points) and 31 s (640 k-points) on 16 vCPUs (AMD EPYC).", "r²SCAN single point (16 atoms, 288 k-points, spin-polarised): 21 s on 16 vCPUs (AMD EPYC).", "Together these used 19 vCPU-minutes."]}}